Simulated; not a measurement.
{"material": "amorphous Ni₅₅N₃₁Si₁₄", "nominal_atomic_percent": {"N": 31.0, "Ni": 55.0, "Si": 14.0}, "how_its_cells_were_made": "The learned potential PET-MAD-S 1.6 cooled 6 melts of about 100 atoms (starting temperature 2000 to 2200 K) at 44 to 49 K/ps, with its pressure corrected to DFT's, to 45% of their starting temperature, and then to 300 K in a few ps. VASP, in r²SCAN at one k-point, without spin, then relaxed each glass's atoms and volume at 0 K. Springs keep nitrogen atoms from pairing while a cell is hot, so a real melt might lose that nitrogen as gas. So fast a quench leaves more disorder than a real glass has, and the composition may really crystallise or unmix. A quench can leave far fewer Si–N bonds than a sputtered film has.", "cell": "Number 2 of 6. One cell's values scatter about the glass's.", "atoms_in_the_cell": {"N": 32, "Ni": 56, "Si": 14}, "structure": {"method": "A learned potential's quench, relaxed in r²SCAN by VASP.", "cubic_cell_side_angstrom": 10.26, "positions_angstrom": {"N": [[3.47, 3.63, 3.69], [3.37, 1.1, 5.2], [1.58, 8.64, 4.87], [7.74, 7.85, 2.6], [9.21, 9.81, 0.24], [5.43, 2.98, 9.84], [6.62, 7.55, 5.74], [2.52, 6.82, 8.1], [3.99, 9.4, 7.39], [0.73, 2.17, 0.2], [5.16, 8.47, 1.11], [5.76, 9.62, 3.58], [0.83, 3.77, 3.26], [2.68, 1.56, 7.93], [5.89, 5.83, 9.02], [2.96, 4.8, 9.98], [1.07, 4.4, 6.23], [0.42, 0.92, 5.34], [2.09, 6.38, 2.92], [8.38, 3.05, 1.98], [6.96, 0.17, 1.55], [9.45, 7.14, 4.73], [5.03, 6.9, 3.47], [3.51, 1.43, 1.99], [9.73, 6.02, 2.0], [5.89, 4.75, 1.83], [4.72, 3.41, 6.97], [3.14, 8.97, 2.63], [8.56, 0.02, 3.89], [1.78, 9.52, 0.1], [8.1, 4.76, 5.17], [0.3, 8.58, 2.57]], "Ni": [[7.66, 0.59, 5.45], [6.1, 6.52, 7.37], [7.68, 6.32, 9.3], [5.53, 7.02, 0.04], [1.9, 1.43, 6.3], [9.66, 1.25, 6.73], [4.23, 2.84, 5.24], [6.08, 2.11, 6.74], [8.65, 4.74, 1.09], [9.46, 2.88, 9.81], [2.12, 1.13, 0.72], [5.97, 4.13, 8.24], [1.59, 3.79, 0.43], [5.21, 3.72, 3.13], [6.66, 6.28, 2.24], [7.65, 4.15, 3.43], [2.16, 4.22, 4.87], [0.13, 9.89, 4.14], [3.76, 7.57, 6.95], [8.14, 2.73, 7.9], [2.57, 6.0, 0.99], [3.03, 9.56, 5.85], [1.71, 7.89, 9.32], [1.45, 5.47, 8.99], [0.05, 3.62, 7.42], [3.07, 0.42, 3.53], [5.11, 0.49, 4.93], [9.86, 6.96, 7.88], [10.01, 6.74, 0.15], [9.97, 5.31, 5.44], [6.72, 3.26, 1.05], [6.71, 8.56, 8.72], [5.46, 1.0, 2.52], [9.01, 0.66, 8.95], [4.13, 2.44, 8.48], [5.1, 0.14, 8.5], [3.94, 5.82, 8.74], [6.69, 1.72, 9.38], [8.39, 3.04, 5.57], [8.15, 5.15, 7.05], [5.62, 8.99, 6.55], [0.3, 2.44, 4.45], [8.41, 1.8, 3.39], [3.37, 8.89, 0.65], [2.67, 10.14, 8.69], [9.07, 9.12, 7.18], [8.37, 1.26, 1.01], [4.11, 5.09, 6.36], [4.54, 1.56, 0.44], [6.3, 4.44, 5.55], [1.08, 1.83, 8.67], [1.77, 6.01, 6.65], [4.6, 4.46, 0.53], [2.34, 2.7, 2.61], [10.26, 2.66, 1.85], [3.72, 5.47, 3.5]], "Si": [[9.28, 7.36, 2.99], [5.24, 6.65, 5.16], [7.25, 0.31, 7.59], [7.38, 9.45, 2.94], [8.26, 7.28, 6.1], [4.77, 8.43, 2.79], [0.31, 8.93, 0.83], [1.86, 8.05, 3.25], [0.95, 5.2, 2.32], [9.4, 4.93, 9.02], [8.76, 8.43, 9.45], [6.43, 2.31, 4.45], [5.96, 9.77, 0.26], [0.43, 7.83, 5.87]]}}, "density": {"method": "The volume that VASP's r²SCAN gave after the learned potential's quench.", "known_error": "Against 31 measured amorphous metals it was 3% high on average, and its root-mean-square error in a change was 9%.", "g_per_cm3": 6.35}, "resistivity": {"method": "Calculated by the Kubo–Greenwood formula, in r²SCAN without spin, by our plane-wave PAW DFT code, at 500 eV on a shifted 3×3×3 mesh. The formula's delta function is broadened to a half-width of 0.1 eV at 1/e of its height. The conductivity is averaged over the axes. The structure is VASP's relaxed one, with no thermal motion, so the temperature enters only by the Fermi function. Spin–orbit coupling, localisation beyond the cell, and a real sample's impurities, voids and surfaces are left out.", "known_error": "It narrowly missed our bar on 93 measured amorphous metals with under 40% of Mn, Fe and Co. It was about 10% low on average, and the root-mean-square error of the logarithm was 26% (32% among films), against 53% for one constant. By a split made afterwards, the 71 that are based on transition metals give 21% against 28%, with 83% of clearly different pairs in the right order, where our bar is 85%. All ten that measure over 300 µΩ cm came out at 0.4 to 0.7 of that. Only one of the 93 held nitrogen, and none was a boride or phosphide of an early transition metal.", "cautions": ["Some of these results are doubtful; see the notes after them."], "at_300_k_microohm_cm": 287.0, "at_other_broadenings_microohm_cm": {"0.05 eV": 306.0, "0.2 eV": 264.0, "0.4 eV": 243.0}, "notes_on_the_results": {"cautions": ["In this cell, the program found no broadening at which the conductivity is level at 300 K.", "The ten checked alloys that were calculated at over 200 µΩ cm came out at 0.5 to 1.4 of their measured values, and mostly too low."]}}, "density_of_states": {"method": "Our sums over the same levels, in r²SCAN without spin, by our plane-wave PAW DFT code, each broadened by exp(−x²/s²) with s = 0.15 eV, and counting both spins.", "known_error": "It wasn't checked against measurements. A measured Sommerfeld coefficient is larger than the bare one, by the electrons' coupling to vibrations and spins.", "at_the_fermi_level_per_ev_and_atom": 0.51}, "run_times": ["r²SCAN ground state and Kubo–Greenwood sums in our DFT code (102 atoms): 161 s on 16 vCPUs (AMD EPYC)."]}